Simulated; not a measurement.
{"formula": "InSnF7", "space_group": "P2_1/c", "property": "spin–orbit splittings at the band edges", "method": {"name": "r²SCAN with spin–orbit coupling", "program": "dft", "known_error": "In our tests on 11 semiconductors with no atom heavier than tellurium, r²SCAN's split-off energies were typically 5% under the measured ones (in Carrier and Wei, arXiv:cond-mat/0403409), while its gaps are usually too narrow, and its spin splittings have had only one test against measurement (Sakano et al., arXiv:1205.3005)."}, "notes": ["The bands, and so the gap, were made self-consistent with spin–orbit coupling, with no atom moved.", "The crystal has an inversion, which with time reversal keeps every level twofold, so no band's spins are split.", "The remaining notes are on the crystal's structure and ground state.", "The gap of a halide in r²SCAN is typically 25 to 35% too narrow, by our tests."], "values": {"r²SCAN_gap_without_the_coupling_eV": 4.29, "r²SCAN_gap_with_the_coupling_eV": 4.29, "valence_top_at": "Γ", "conduction_bottom_at": "Γ", "valence_spin_splitting_meV": 0, "valence_spin_splitting_coefficient_α_eV_Å": 0, "conduction_spin_splitting_meV": 0, "conduction_spin_splitting_coefficient_α_eV_Å": 0}, "structure": {"cell": {"a": 8.558, "b": 5.397, "c": 11.665, "beta": 117}, "sites": [["In", "4e", 0.1848, 0.2394, 0.2654], ["Sn", "4e", 0.2699, 0.738, 0.043], ["F", "4e", 0.0136, 0.7449, 0.9478], ["F", "4e", 0.0337, 0.5909, 0.7325], ["F", "4e", 0.26, 0.5368, 0.182], ["F", "4e", 0.2632, 0.0775, 0.4539], ["F", "4e", 0.2796, 0.0262, 0.1497], ["F", "4e", 0.2933, 0.5543, 0.4141], ["F", "4e", 0.4737, 0.2086, 0.3647]], "relaxed_in": "r²SCAN", "starting_structure": "a guess, made by putting other elements into another crystal's structure, and relaxing or resizing it with learned potentials"}, "ground_state": {"method": "r²SCAN", "program": "dft", "energy_above_hull_meV_per_atom": 0, "magnetic_order": "none"}, "notes_on_the_results": {"notes": ["Without the coupling, neither edge is a threefold level that lies clear of the other bands, so no split-off energy is given."]}, "run_times": {"this_property": ["r²SCAN+SOC single point with band energies (36 atoms, 24 k-points, with a search for the band edges over many further k-points): 27 s on 16 vCPUs (AMD EPYC)."]}}